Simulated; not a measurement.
{"formula": "RbIO3", "space_group": "R3m", "property": "effective masses", "method": {"name": "r²SCAN without spin–orbit coupling or phonons, as the bare bands' conductivity masses, averaged over each edge's carriers at 300 K", "program": "The DFT code and BoltzTraP2 26.3.1", "known_error": "In our tests against HSE06 with spin–orbit coupling, r²SCAN's mean masses were 8% off for the electrons of 12 semiconductors and 13% off for the holes of nine, which were mostly too light."}, "notes": ["A carrier's mass is the harmonic mean over directions.", "The distance to the next band is the least at one k-point, among the states within 0.1 eV of the edge.", "Spin–orbit coupling on its heavy atoms can change the masses markedly.", "Coordinates of k are in the reciprocal axes of the conventional cell.", "The remaining notes are on the crystal's structure and ground state.", "The gap in r²SCAN is typically 20 to 30% too narrow, by our tests.", "With spin–orbit coupling a gap in r²SCAN is usually too narrow, so it needn't be nearer the real one than the gap without."], "structure": {"cell": {"a": 6.404, "c": 7.915}, "sites": [["Rb", "3a", 0, 0, 0], ["I", "3a", 0, 0, 0.4878], ["O", "9b", 0.1445, 0.8555, 0.3796]], "relaxed_in": "r²SCAN", "starting_structure": "a calculated one from the Materials Project"}, "values": {"electron_mass_mₑ": 0.59, "electron_masses_by_direction_mₑ": {"in the ab plane": 0.59, "along c": 0.58}, "electron_density_of_states_mass_mₑ": 1.0, "effective_density_of_conduction_states_at_300_K_per_cm3": 2.5e+19, "conduction_bottom_at": "zone-boundary point k = (0, 0, 1.5)", "distance_to_the_next_conduction_band_eV": 0.0, "hole_mass_mₑ": 1.2, "hole_masses_by_direction_mₑ": {"in the ab plane": 1.7, "along c": 0.8}, "hole_density_of_states_mass_mₑ": 1.2, "effective_density_of_valence_states_at_300_K_per_cm3": 3.5e+19, "valence_top_at": "zone-boundary point k = (0, 0, 1.5)", "distance_to_the_next_valence_band_eV": 0.59}, "ground_state": {"method": "r²SCAN", "program": "dft", "energy_above_hull_meV_per_atom": 0, "magnetic_order": "none"}, "notes_on_the_results": {"notes": ["Two bands meet at the conduction bottom."]}, "run_times": {"this_property": ["r²SCAN single point with band energies, 6 runs (5 atoms, 108 k-points): from 7 s (bands at 29 k-points) to 10 s (bands at 320 k-points) on 4 vCPUs (AMD EPYC), summing to 53 s.", "BoltzTraP2, band interpolation and Boltzmann transport (5 atoms, 3 bands, 391 irreducible k-points): 34 s on 4 vCPUs (AMD EPYC).", "Together these used 5.8 vCPU-minutes."]}}